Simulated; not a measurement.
{"formula": "Na14Cd2O9", "space_group": "P-3", "property": "dielectric response", "method": {"name": "r²SCAN perturbation theory, at 0 K", "program": "dft", "known_error": "In our tests against measurements, in r²SCAN, electronic permittivities of main-group and closed-shell compounds were typically 4% too high (65 crystals), and static ones under 20 were 4% off (85, mostly measured at room temperature)."}, "notes": ["The indices and the reflectance, at normal incidence, hold well below the gap and above the vibrations, and the polarisability is by Clausius and Mossotti's relation. A single permittivity is a mean over directions, and the single index and the reflectance follow from the mean electronic permittivity. The principal indices are listed lowest first, and the birefringence is their spread.", "Tensors have x along a and y in the plane of a and b, and a Born tensor is that of the atom at its site's listed position, with a row for each direction of the field. An element's sites are numbered in the structure's order.", "The listed frequencies are harmonic, at Γ and transverse, with each degenerate set given once. Stability away from Γ wasn't calculated.", "The remaining notes are on the crystal's structure and ground state.", "The gap of an oxide of Zn, Cd, In or tetravalent Sn in r²SCAN is often half the real one."], "values": {"static_permittivity": 7.29, "electronic_permittivity": 3.13, "ionic_permittivity": 4.17, "refractive_index": 1.77, "principal_refractive_indices": [1.767, 1.769, 1.769], "birefringence": 0.002, "reflectance_below_the_gap": 0.077, "electronic_polarisability_Å3_per_formula_unit": 36.4, "static_permittivity_tensor": [[7.66, 0, 0], [0, 7.66, 0], [0, 0, 6.55]], "electronic_permittivity_tensor": [[3.13, 0, 0], [0, 3.13, 0], [0, 0, 3.12]], "born_charges_e": [{"site": "Na1", "mean": 0.91, "tensor": [[0.93, -0.06, 0], [0.06, 0.93, 0], [0, 0, 0.88]]}, {"site": "Na2", "mean": 0.91, "tensor": [[0.98, -0.02, -0.1], [-0.02, 0.9, -0.01], [-0.11, -0.08, 0.85]]}, {"site": "Na3", "mean": 0.96, "tensor": [[0.88, 0.11, 0.12], [0.08, 0.98, 0.01], [0.07, 0.02, 1.01]]}, {"site": "Cd", "mean": 1.8, "tensor": [[1.79, -0.02, 0], [0.02, 1.79, 0], [0, 0, 1.82]]}, {"site": "O1", "mean": -1.75, "tensor": [[-1.8, 0.03, 0], [-0.03, -1.8, 0], [0, 0, -1.66]]}, {"site": "O2", "mean": -1.82, "tensor": [[-1.66, -0.01, 0], [0.01, -1.66, 0], [0, 0, -2.13]]}, {"site": "O3", "mean": -1.87, "tensor": [[-2.21, 0.05, -0.2], [0.04, -1.64, -0.01], [-0.2, -0.01, -1.77]]}], "infrared_active_frequencies_cm-1": [106, 110, 117, 141, 155, 167, 179, 198, 205, 219, 241, 245, 253, 270, 273, 286, 294, 299, 310, 323, 340, 428, 437, 492], "permittivity_that_each_adds": [0.03, 0.0, 0.52, 0.0, 0.09, 0.06, 0.01, 0.0, 0.0, 0.01, 0.42, 0.1, 0.26, 0.0, 0.26, 0.04, 0.74, 0.69, 0.2, 0.1, 0.2, 0.35, 0.09, 0.0], "other_optical_frequencies_cm-1": [82, 102, 126, 136, 156, 162, 169, 197, 202, 207, 224, 233, 246, 257, 275, 281, 297, 298, 320, 324, 371, 418, 421, 488], "highest_polar_longitudinal_frequency_cm-1": 493}, "structure": {"cell": {"a": 6.728, "c": 9.374}, "sites": [["Na", "2c", 0, 0, 0.2539], ["Na", "6g", 0.0411, 0.3583, 0.0922], ["Na", "6g", 0.0609, 0.6867, 0.4094], ["Cd", "2d", "1/3", "2/3", 0.7403], ["O", "1a", 0, 0, 0], ["O", "2d", "1/3", "2/3", 0.9753], ["O", "6g", 0.0388, 0.6947, 0.6598]], "relaxed_in": "r²SCAN", "starting_structure": "a calculated one from the Materials Project"}, "ground_state": {"method": "r²SCAN", "program": "dft", "energy_above_hull_meV_per_atom": 2, "magnetic_order": "none"}, "notes_on_the_results": {"notes": ["Of the 4.17 that the ions add to the mean permittivity, 0.74 comes from the vibration at 294 cm⁻¹ (kinetic energy 57% O and 43% Na), 0.69 from that at 299 cm⁻¹ (64% O and 36% Na) and 0.52 from that at 117 cm⁻¹ (75% Na and 19% Cd). The polar vibrations' mean frequency, weighted by what each adds and taken over inverse squares, is 222 cm⁻¹.", "The lowest optical vibration's kinetic energy is 69% Cd and 21% Na, and the highest one's 95% O.", "The structure's symmetry forbids piezoelectricity."]}, "run_times": {"this_property": ["r²SCAN DFPT Γ-point phonons, permittivity and Born charges with their ground state (25 atoms, 48 k-points, further k-points of its own for the field's response): 73 s on 16 vCPUs (AMD EPYC)."]}}